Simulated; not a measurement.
{"title": "Diffusion of Ni through Ta₂N, by Ta vacancies", "series": ["Guests in Ta₂N, on the Ta site", "Ni in conducting nitrides, on a metal's site"], "method": "Plane-wave PAW DFT in our DFT code, in a neutral periodic cell of the ideal crystal, of fixed size, at 0 K, with no zero-point energy or spin–orbit coupling. The learned potential PET-OMat-S 1.0 proposed starting structures, and gives none of the values. r²SCAN relaxed them with quicker settings: a 2×2×2 k-mesh, a smearing of 0.2 eV, coarser grids, larger cores for a host's late metals, and plane waves that fade out around 390 eV. r²SCAN's energies are single points at those structures, on a 6×6×6 mesh (interpolated from a coarser one) with that cutoff at 510 eV and a search for lower electronic and magnetic states, and are extrapolated from a smearing of 0.1 eV to none. PBEsol, RPBE and optB86b-vdW gave single points on the coarse mesh, with spin only where r²SCAN has moments and with those structures stretched to each one's own lattice, and take r²SCAN's correction for the mesh. Tantalum has 13 valence electrons.", "search": "The potential found 25 forms and tried 115 paths between them. r²SCAN then made 22 relaxations, screened the saddles that could matter by single points, and made 17 climbing-image elastic bands, from bent starts. No saddle's vibrations were calculated. The search allows one vacancy, within 5.5 Å of the guest, and at most one host atom on a wrong site, so it leaves out clusters of vacancies. This is diffusion through the perfect lattice, while in a real film grain boundaries are often much faster.", "definitions": "The migration barrier is the highest saddle of the lowest path found on which the guest can travel without end, over the defect's lowest form. The pair has to travel as a whole, so the vacancy must also get round the guest, or leave it and come back. A binding energy is positive where the two attract. The activation energies are the highest saddle over the lone guest on its site, with and without the cost of making the vacancy, and hold at low temperature while few guests are paired. But where a vacancy costs less than the binding energy, most guests on these sites are paired in equilibrium, so the one with equilibrium vacancies counts from the pair, and equals the migration barrier. Clusters aren't allowed for. A guest that prefers another sort of site has to pay that difference too. A removed host atom goes to a reservoir at either of two limits. Each is where the host meets that pure element (body-centred cubic Ta; N₂ gas) or, if that comes first, where the other element's vacancies cost nothing. Each method has its own limits, which are named as in r²SCAN. These are outer bounds, which ignore antisites, the host's other compounds and any that the guest would form. A relaxation volume is by how much the defect would swell the crystal at a fixed shape (which the bulk modulus also assumes), and directions are on the conventional cell's three axes.", "known_errors": "Against measurements, the main method's activation energies with equilibrium vacancies, taken at a pure element's chemical potential or midway between the two and not at these records' narrower limits, were 51% off on average (2.25 eV, and at worst 101% too high, for Mo in MoSi₂) for 10 cases in TiC, ZrC, NbC, NiAl, MoSi₂, TiSi₂, CoSi₂ and TiN, and 9 were too high. That misses our mark for the values. The other functionals erred alike. The cell's size and the search's limits explain a part. The rest, which wasn't tested, is probably that real samples are off stoichiometry, and diffuse by clusters of defects or along boundaries. So diffusion in a real film may be many decades faster. The barrier wasn't checked apart from the other terms. In tests, a final mesh 1.6 times as dense moved 9 barriers by 0.01 eV on average (0.4% of their size, and 0.03 eV at most), and 21 vacancies' formation energies by 0.03 eV on average (1.4% of their size, and 0.13 eV at most). Cells of twice the size moved 14 barriers by 0.09 eV on average (3.0% of their size, and 0.39 eV at most), and 12 vacancies' formation energies by 0.07 eV on average (2.3% of their size, and 0.29 eV at most). VASP in our DFT code's place moved 7 barriers by 0.01 eV on average (0.3% of their size, and 0.02 eV at most), and 4 vacancies' formation energies by 0.01 eV on average (0.3% of their size, and 0.02 eV at most). The search can miss a lower path or form. Of 53 routes that a test searched again, twice as hard and with other potentials, 4 ended with a saddle or a resting form over 0.1 eV lower, and 2 with one that much higher, by up to 23% of the barrier. Binding energies are less sure in proportion. The denser mesh moved 7 of them by 0.03 eV on average (9% of their size, and 0.06 eV at most), and the larger cells moved 10 by 0.04 eV (10%, and 0.14 eV at most).", "host": {"name": "Ta₂N", "structure": "ε-Fe₂N type, a hexagonal metal with half its octahedral holes filled", "space_group": "P-31m (162)", "r²SCAN lattice constants, Å": [5.29, 5.29, 4.931], "r²SCAN bulk modulus, GPa": 298, "supercell": "108 sites, at least 11.67 Å from their images", "formation energy, eV per atom": {"r²SCAN": -1.03, "PBEsol": -1.06, "RPBE": -0.78, "optB86b-vdW": -1.03}, "r²SCAN mean Bader charges, e": {"Ta": 0.93, "N": -1.86}, "r²SCAN chemical potentials, in eV from the pure elements'": {"Ta-rich": {"Ta": 0.0, "N": -3.09}, "N-rich": {"Ta": -1.54, "N": 0.0}}}, "values": {"migration barrier, eV": {"r²SCAN": 3.27, "PBEsol": 3.24, "RPBE": 3.04, "optB86b-vdW": 3.12}, "vacancy's formation energy, eV": {"against pure Ta": {"r²SCAN": 2.55, "PBEsol": 2.77, "RPBE": 2.24, "optB86b-vdW": 2.67}, "Ta-rich": {"r²SCAN": 2.55, "PBEsol": 2.77, "RPBE": 2.24, "optB86b-vdW": 2.67}, "N-rich": {"r²SCAN": 1.0, "PBEsol": 1.18, "RPBE": 1.06, "optB86b-vdW": 1.12}}, "activation energy with equilibrium vacancies, eV": {"Ta-rich": {"r²SCAN": 5.48, "PBEsol": 5.67, "RPBE": 5.0, "optB86b-vdW": 5.49}, "N-rich": {"r²SCAN": 3.94, "PBEsol": 4.08, "RPBE": 3.83, "optB86b-vdW": 3.94}}, "binding energy of the lowest pair, eV": {"r²SCAN": 0.34, "PBEsol": 0.34, "RPBE": 0.28, "optB86b-vdW": 0.29}, "activation energy at a fixed concentration of vacancies, eV": {"r²SCAN": 2.94, "PBEsol": 2.9, "RPBE": 2.77, "optB86b-vdW": 2.82}, "r²SCAN binding energy of a pair 5.26 Å apart, partly with the quicker settings, eV": 0.03, "directions": "That barrier is for travel within the (0 0 1) plane or any equivalent. A vacancy that goes further than 5.5 Å from the guest wasn't tried, and might open more directions at that barrier.", "migration barrier in all three dimensions (an upper bound), eV": {"r²SCAN": 3.35, "PBEsol": 3.42, "RPBE": 3.14, "optB86b-vdW": 3.22}, "agreement": "r²SCAN, PBEsol, RPBE and optB86b-vdW put the migration barrier from 3.04 to 3.27 eV, a spread of 7% of r²SCAN's value."}, "rates": {"about": "Each is log₁₀ of a rate in s⁻¹, as ν exp(−E/kT) with that functional's energy. ν is 3.1 THz, the frequency in a sine-shaped well of the limiting hop's r²SCAN height, length and mass. That leaves out the entropy and the number of equivalent hops, which can add two or more decades, and an error of 0.1 eV is 0.75 decades at 400 °C.", "one pair's passages over the highest saddle": {"100 °C": {"r²SCAN": -31.7, "PBEsol": -31.3, "RPBE": -28.6, "optB86b-vdW": -29.6}, "400 °C": {"r²SCAN": -12.0, "PBEsol": -11.8, "RPBE": -10.3, "optB86b-vdW": -10.8}, "800 °C": {"r²SCAN": -2.9, "PBEsol": -2.7, "RPBE": -1.8, "optB86b-vdW": -2.1}}}, "the lowest form, in r²SCAN": {"form": "The guest is on a site of Ta, 0.4 Å from its centre. Empty site: Ta (3.2 Å from the guest).", "guest's nearest atoms' distances, Å": {"N": [1.94, 2.0]}, "guest's Bader charge, e": 0.05, "guest's Bader volume, Å³": 13.6, "guest's moment, μB": 0.0, "relaxation volume, Å³": -7.2, "atoms around the guest (x y z from it, Å)": "N 1.43 -0.29 1.27; N -1.10 1.21 -1.15; N -1.16 -1.88 -1.22; Ta 2.38 1.22 0.07; Ta -0.27 2.73 0.07; Ta 0.60 1.23 -2.45; Ta 0.58 1.23 2.50; Ta 2.34 -1.79 0.06; Ta 0.58 -1.82 -2.44; Ta -2.87 1.20 0.08; Ta -2.00 -0.30 -2.38; Ta 0.57 -1.82 2.48; Ta -0.28 -3.30 0.06; N 1.50 2.75 -1.18; Ta -2.87 -1.81 0.07"}, "the highest saddle, in r²SCAN": {"on a hop in which": "an atom of Ta moves 2.9 Å", "that atom's nearest atoms' distances, Å": {"N": [1.91]}, "guest's nearest atoms' distances, Å": {"N": [1.94, 2.07]}, "guest's Bader charge, e": -0.15, "guest's Bader volume, Å³": 12.4, "guest's moment, μB": 0.0, "relaxation volume, Å³": -2.2, "atoms around the guest (x y z from it, Å)": "N 1.61 -0.41 1.00; N -1.00 1.09 -1.45; Ta -1.37 -2.16 0.06; Ta 0.72 1.11 2.23; Ta -0.17 2.65 -0.22; Ta 2.49 1.09 -0.19; N -1.05 -1.97 -1.82; Ta -2.74 0.99 -0.22; Ta 0.68 -1.88 2.22; Ta 0.69 1.09 -2.71; Ta -1.98 -0.43 2.26; Ta 2.37 -1.96 -0.24; Ta -1.90 -0.39 -2.73; N 1.60 2.61 -1.44; Ta 0.74 -1.97 -2.72"}, "path": {"about": "Energies here are r²SCAN's with the quicker settings, over form A, which is the lowest with the final ones. These hops can be repeated without end, and each round advances the guest by 2.65 Å along [0 1 0] on average.", "forms": {"A": {"energy, eV": 0.0, "form": "The guest is on a site of Ta, 0.4 Å from its centre. Empty site: Ta (3.2 Å from the guest)."}, "B": {"energy, eV": 0.41, "form": "The guest is on a site of Ta, 0.34 Å from its centre. Empty site: Ta (3.1 Å from the guest)."}, "C": {"energy, eV": 0.41, "form": "The guest is on a site of Ta, 0.44 Å from its centre. Empty site: Ta (2.7 Å from the guest)."}, "D": {"energy, eV": 0.15, "form": "The guest lies off the sites, 0.78 Å from the nearest. Empty sites: Ta (0.8 Å from the guest), Ta (2.4 Å from the guest)."}}, "hops": [{"from": "A", "to": "B", "in which": "an atom of Ta moves 2.88 Å", "top, eV": null, "note": "Its top wasn't converged in DFT, but was judged to lie below the highest."}, {"from": "B", "to": "C", "in which": "the guest moves 0.37 Å", "top, eV": null, "note": "Its top wasn't converged in DFT, but was judged to lie below the highest."}, {"from": "C", "to": "D", "in which": "the guest moves 2.04 Å", "top, eV": null, "note": "Its top wasn't converged in DFT, but was judged to lie below the highest."}, {"from": "D", "to": "B", "in which": "an atom of Ta moves 2.9 Å", "top, eV": 3.26}, {"from": "B", "to": "A", "in which": "an atom of Ta moves 2.88 Å", "top, eV": null, "note": "Its top wasn't converged in DFT, but was judged to lie below the highest."}, {"from": "A", "to": "A", "in which": "the guest moves 0.59 Å", "top, eV": 0.04}]}, "run_times": ["r²SCAN relaxation of the perfect supercell, in our DFT code (108 atoms): 62 s on 16 vCPUs (AMD EPYC).", "r²SCAN single points at the full cutoff, on the fine mesh with a search for lower electronic states, and on the coarse mesh, in our DFT code, 9 runs (107 to 108 atoms): 356 to 747 s each on 32 vCPUs (AMD EPYC).", "single points in PBEsol, RPBE, optB86b-vdW, in our DFT code, 4 runs (107 to 108 atoms): 112 to 1,282 s each on 8 vCPUs (AMD EPYC).", "relaxations of a reference crystal or molecule in each functional, in our DFT code, 8 runs (1 to 9 atoms): 5 to 60 s each on 8 vCPUs (AMD EPYC).", "a search for forms and paths with the learned potential PET-OMat-S 1.0, which only proposes structures (107 atoms): 1,131 s on 8 vCPUs (AMD EPYC).", "a stretch of the search for the lowest path, which is many r²SCAN relaxations and elastic bands, in our DFT code, 4 runs (107 atoms): 1,023 to 3,133 s each on 16 vCPUs (AMD EPYC).", "single points in HSE06, in our DFT code (107 atoms): 61 s on one H200.", "a search for single sites' forms with the learned potential PET-OMat-S 1.0, which only proposes structures, 2 runs (107 to 108 atoms): 77 to 506 s each on 4 vCPUs (AMD EPYC).", "r²SCAN relaxations of one site, in our DFT code, 2 runs (107 to 108 atoms): 260 to 264 s each on 8 vCPUs (AMD EPYC, Intel Xeon)."]}